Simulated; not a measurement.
{"series": "Ions by the loss of vinyl from Mg(vinyl)X, in the gas", "what_changes": "the ligand X", "about": "These values are gathered from the members' own records, and the series may have further members that aren't given here. A pair of members is compared in the methods that have both. The methods disagree on it if two put it in opposite orders, each by more than any stated margin, and it's otherwise too close to tell if one is within that margin. Signs are counted likewise. A percentage is null where the mean size is within the margin. Agreement between methods doesn't show that they're right.", "quantities": [{"quantity": "the threshold at 0 K of dissociative attachment, with the electron on what is lost, in eV", "methods_and_checks": ["A threshold is the least energy that an electron has to bring for the parts at rest, with no barrier or resonance calculated, and a negative one means that the step gives out energy. Single points in PySCF, in a triple-zeta basis with diffuse functions (quadruple zeta for CCSD(T)), on ωB97X-D3(BJ) structures, with a shared spin–orbit shift and, unless the value is vertical, zero-point energy. A member may never have been made. Each ion has the lowest form that any start reached. Other isomers weren't searched for, and may lie lower. Thresholds of attachment aren't checked against measurements."], "members": [{"member": "e⁻ + MgCp(vinyl) → MgCp + C2H3⁻ (X = Cp)", "ωB97M-V": 2.49, "PBE0-D3(BJ)": 2.4, "r²SCAN-D4": 2.34, "B2GP-PLYP-D3(BJ)": 2.47, "CCSD(T)": 2.45}, {"member": "e⁻ + MgH(vinyl) → MgH + C2H3⁻ (X = H)", "ωB97M-V": 2.44, "PBE0-D3(BJ)": 2.36, "r²SCAN-D4": 2.3, "B2GP-PLYP-D3(BJ)": 2.45, "CCSD(T)": 2.43}, {"member": "e⁻ + Mg(vinyl)2 → Mg(vinyl) + C2H3⁻ (X = vinyl, vinyl)", "ωB97M-V": 2.45, "PBE0-D3(BJ)": 2.36, "r²SCAN-D4": 2.3, "B2GP-PLYP-D3(BJ)": 2.44, "CCSD(T)": 2.45}, {"member": "e⁻ + Mg(vinyl)Cl → MgCl + C2H3⁻ (X = Cl)", "ωB97M-V": 2.42, "PBE0-D3(BJ)": 2.34, "r²SCAN-D4": 2.28, "B2GP-PLYP-D3(BJ)": 2.4, "CCSD(T)": 2.41}], "agreement": {"margin": 0.05, "all methods": {"on_each_member's_sign": {"agree": 4, "disagree": 0}, "on_each_pair's_order": {"agree": 0, "disagree": 0, "too_close_to_tell": 6}}, "PBE0-D3(BJ) against ωB97M-V": {"on_each_member's_sign": {"agree": 4, "disagree": 0}, "on_each_pair's_order": {"agree": 1, "disagree": 0, "too_close_to_tell": 5}, "mean_difference": -0.085, "mean_absolute_difference_as_percent_of_the_mean_size": 3.5, "mean_absolute_difference_in_changes_between_members_as_percent_of_their_mean_size": null}, "r²SCAN-D4 against ωB97M-V": {"on_each_member's_sign": {"agree": 4, "disagree": 0}, "on_each_pair's_order": {"agree": 1, "disagree": 0, "too_close_to_tell": 5}, "mean_difference": -0.145, "mean_absolute_difference_as_percent_of_the_mean_size": 5.9, "mean_absolute_difference_in_changes_between_members_as_percent_of_their_mean_size": null}, "B2GP-PLYP-D3(BJ) against ωB97M-V": {"on_each_member's_sign": {"agree": 4, "disagree": 0}, "on_each_pair's_order": {"agree": 1, "disagree": 0, "too_close_to_tell": 5}, "mean_difference": -0.01, "mean_absolute_difference_as_percent_of_the_mean_size": 0.6, "mean_absolute_difference_in_changes_between_members_as_percent_of_their_mean_size": null}, "CCSD(T) against ωB97M-V": {"on_each_member's_sign": {"agree": 4, "disagree": 0}, "on_each_pair's_order": {"agree": 0, "disagree": 0, "too_close_to_tell": 6}, "mean_difference": -0.015, "mean_absolute_difference_as_percent_of_the_mean_size": 0.6, "mean_absolute_difference_in_changes_between_members_as_percent_of_their_mean_size": null}}}, {"quantity": "the threshold at 0 K of dissociative ionisation, in eV", "methods_and_checks": ["A threshold is the least energy that an electron has to bring for the parts at rest, with no barrier or resonance calculated, and a negative one means that the step gives out energy. Single points in PySCF, in a triple-zeta basis with diffuse functions (quadruple zeta for CCSD(T)), on ωB97X-D3(BJ) structures, with a shared spin–orbit shift and, unless the value is vertical, zero-point energy. A member may never have been made. Each ion has the lowest form that any start reached. Other isomers weren't searched for, and may lie lower. The check that follows covers only the members that are marked as within it. On 16 measured thresholds of dissociative ionisation (of halomethanes, three hydrides and three carbonyls), ωB97M-V is off by a mean of 0.25 eV (2.1%), which passes the limit of 3% that was set beforehand, as do its trends."], "members": [{"member": "e⁻ + MgCp(vinyl) → MgCp⁺ + C2H3 + 2 e⁻ (X = Cp)", "ωB97M-V": 9.63, "PBE0-D3(BJ)": 9.54, "r²SCAN-D4": 9.42, "B2GP-PLYP-D3(BJ)": 9.65, "CCSD(T)": 9.7}, {"member": "e⁻ + MgH(vinyl) → MgH⁺ + C2H3 + 2 e⁻ (X = H)", "ωB97M-V": 9.99, "PBE0-D3(BJ)": 9.95, "r²SCAN-D4": 9.85, "B2GP-PLYP-D3(BJ)": 10.02, "CCSD(T)": 10.02}, {"member": "e⁻ + Mg(vinyl)2 → Mg(vinyl)⁺ + C2H3 + 2 e⁻ (X = vinyl, vinyl)", "ωB97M-V": 9.76, "PBE0-D3(BJ)": 9.66, "r²SCAN-D4": 9.56, "B2GP-PLYP-D3(BJ)": 9.73, "CCSD(T)": 9.8}, {"member": "e⁻ + Mg(vinyl)Cl → MgCl⁺ + C2H3 + 2 e⁻ (X = Cl)", "ωB97M-V": 10.75, "PBE0-D3(BJ)": 10.69, "r²SCAN-D4": 10.53, "B2GP-PLYP-D3(BJ)": 10.76, "CCSD(T)": 10.78}], "agreement": {"margin": 0.05, "all methods": {"on_each_member's_sign": {"agree": 4, "disagree": 0}, "on_each_pair's_order": {"agree": 6, "disagree": 0}}, "PBE0-D3(BJ) against ωB97M-V": {"on_each_member's_sign": {"agree": 4, "disagree": 0}, "on_each_pair's_order": {"agree": 6, "disagree": 0}, "mean_difference": -0.0725, "mean_absolute_difference_as_percent_of_the_mean_size": 0.7, "mean_absolute_difference_in_changes_between_members_as_percent_of_their_mean_size": 5.8}, "r²SCAN-D4 against ωB97M-V": {"on_each_member's_sign": {"agree": 4, "disagree": 0}, "on_each_pair's_order": {"agree": 6, "disagree": 0}, "mean_difference": -0.193, "mean_absolute_difference_as_percent_of_the_mean_size": 1.9, "mean_absolute_difference_in_changes_between_members_as_percent_of_their_mean_size": 7.0}, "B2GP-PLYP-D3(BJ) against ωB97M-V": {"on_each_member's_sign": {"agree": 4, "disagree": 0}, "on_each_pair's_order": {"agree": 6, "disagree": 0}, "mean_difference": 0.0075, "mean_absolute_difference_as_percent_of_the_mean_size": 0.2, "mean_absolute_difference_in_changes_between_members_as_percent_of_their_mean_size": 5.3}, "CCSD(T) against ωB97M-V": {"on_each_member's_sign": {"agree": 4, "disagree": 0}, "on_each_pair's_order": {"agree": 6, "disagree": 0}, "mean_difference": 0.0425, "mean_absolute_difference_as_percent_of_the_mean_size": 0.4, "mean_absolute_difference_in_changes_between_members_as_percent_of_their_mean_size": 3.6}}}, {"quantity": "the threshold at 0 K of dissociative attachment, with the electron on what remains, in eV", "methods_and_checks": ["A threshold is the least energy that an electron has to bring for the parts at rest, with no barrier or resonance calculated, and a negative one means that the step gives out energy. Single points in PySCF, in a triple-zeta basis with diffuse functions (quadruple zeta for CCSD(T)), on ωB97X-D3(BJ) structures, with a shared spin–orbit shift and, unless the value is vertical, zero-point energy. A member may never have been made. Each ion has the lowest form that any start reached. Other isomers weren't searched for, and may lie lower. Thresholds of attachment aren't checked against measurements."], "members": [{"member": "e⁻ + MgCp(vinyl) → MgCp⁻ + C2H3 (X = Cp)", "ωB97M-V": 2.15, "PBE0-D3(BJ)": 2.02, "r²SCAN-D4": 2.06, "B2GP-PLYP-D3(BJ)": 2.14, "CCSD(T)": 2.17}, {"member": "e⁻ + MgH(vinyl) → MgH⁻ + C2H3 (X = H)", "ωB97M-V": 2.3, "PBE0-D3(BJ)": 2.1, "r²SCAN-D4": 2.05, "B2GP-PLYP-D3(BJ)": 2.35, "CCSD(T)": 2.23}, {"member": "e⁻ + Mg(vinyl)2 → Mg(vinyl)⁻ + C2H3 (X = vinyl, vinyl)", "ωB97M-V": 2.15, "PBE0-D3(BJ)": 1.96, "r²SCAN-D4": 1.91, "B2GP-PLYP-D3(BJ)": 2.14, "CCSD(T)": 2.07}, {"member": "e⁻ + Mg(vinyl)Cl → MgCl⁻ + C2H3 (X = Cl)", "ωB97M-V": 1.5, "PBE0-D3(BJ)": 1.36, "r²SCAN-D4": 1.35, "B2GP-PLYP-D3(BJ)": 1.52, "CCSD(T)": 1.49}], "agreement": {"margin": 0.05, "all methods": {"on_each_member's_sign": {"agree": 4, "disagree": 0}, "on_each_pair's_order": {"agree": 4, "disagree": 0, "too_close_to_tell": 2}}, "PBE0-D3(BJ) against ωB97M-V": {"on_each_member's_sign": {"agree": 4, "disagree": 0}, "on_each_pair's_order": {"agree": 5, "disagree": 0, "too_close_to_tell": 1}, "mean_difference": -0.165, "mean_absolute_difference_as_percent_of_the_mean_size": 8.1, "mean_absolute_difference_in_changes_between_members_as_percent_of_their_mean_size": 10.8}, "r²SCAN-D4 against ωB97M-V": {"on_each_member's_sign": {"agree": 4, "disagree": 0}, "on_each_pair's_order": {"agree": 4, "disagree": 0, "too_close_to_tell": 2}, "mean_difference": -0.182, "mean_absolute_difference_as_percent_of_the_mean_size": 9.0, "mean_absolute_difference_in_changes_between_members_as_percent_of_their_mean_size": 23.8}, "B2GP-PLYP-D3(BJ) against ωB97M-V": {"on_each_member's_sign": {"agree": 4, "disagree": 0}, "on_each_pair's_order": {"agree": 5, "disagree": 0, "too_close_to_tell": 1}, "mean_difference": 0.0125, "mean_absolute_difference_as_percent_of_the_mean_size": 1.1, "mean_absolute_difference_in_changes_between_members_as_percent_of_their_mean_size": 8.8}, "CCSD(T) against ωB97M-V": {"on_each_member's_sign": {"agree": 4, "disagree": 0}, "on_each_pair's_order": {"agree": 5, "disagree": 0, "too_close_to_tell": 1}, "mean_difference": -0.035, "mean_absolute_difference_as_percent_of_the_mean_size": 2.2, "mean_absolute_difference_in_changes_between_members_as_percent_of_their_mean_size": 15.0}}}]}